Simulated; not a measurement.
{"formula": "Ba4Ti3O10", "space_group": "Fmm2", "property": "point defect", "of": {"defect": "O vacancy", "site": ["O", "8c", 0, 0.068, 0.5158]}, "method": {"name": "HSE06 supercell at one k-point, with the atoms held where r²SCAN left them after a search in PBEsol, and corrected for its size", "program": "VASP 6.6.1, with our DFT code for the band gap and the permittivities, and pydefect 0.10.1 for the correction", "known_error": "Seven anion vacancies' levels were 0.5 eV from measured ones on average."}, "notes": ["The remaining notes are on the crystal's structure and ground state.", "The gap in r²SCAN is typically 20 to 30% too narrow, by our tests."], "caution": "Some of these results are doubtful; see the notes after them.", "structure": {"cell": {"a": 5.701, "b": 29.168, "c": 5.722}, "sites": [["Ba", "8c", 0, 0.0677, 0], ["Ba", "8c", 0, 0.2016, 0.0016], ["Ti", "4a", 0, 0, 0.4855], ["Ti", "8c", 0, 0.1374, 0.4879], ["O", "8c", 0, 0.068, 0.5158], ["O", "8c", 0, 0.2036, 0.5152], ["O", "8d", 0.244, 0, 0.2691], ["O", "16e", 0.2446, 0.1369, 0.2669]], "relaxed_in": "r²SCAN", "starting_structure": "a calculated one from the Materials Project"}, "values": {"stable_charges": null, "transition_levels": null}, "ground_state": {"method": "r²SCAN", "program": "our DFT code", "energy_above_hull_meV_per_atom": 3, "magnetic_order": "none"}, "notes_on_the_results": {"notes": ["Charges from +2 to 0 were calculated, in a supercell of 85 atoms whose images lie 9.0 Å apart. There, at one mean-value k-point, away from Γ, VASP relaxed eight defect structures with PBEsol, and then, with r²SCAN, the best at each charge that the defect held. A relaxation stops, often at its first step in the second functional, once it is predicted to gain under 4 meV more in the first or 8 meV in the second, and that gain is counted. One that runs out of steps may have up to 50 meV left. The size correction (after Kumagai and Oba) uses a static permittivity of 29 to 44 by axis. Of three sites it is on the one that is lowest at a charge of +2, by 0.06 and 0.65 eV in PBEsol. Its other charges were started only there, and on another site its levels may differ. Of the four sites that O has, only three were calculated.", "VASP then ran HSE06 on four of the defect's structures and on the perfect cell, with the atoms held. Those are the states that were stable in r²SCAN or might become so, and the hybrid hasn't tested any other charge. The valence-band top is the perfect cell's highest level, moved by r²SCAN's step from its k-point to the true top, and the gap of 3.8 eV is HSE06's by our DFT code.", "Its levels in HSE06 aren't settled, since not every run finished soundly.", "Counting from the valence-band top, the study from r²SCAN's energies, in the same gap, has (+2/+1) at 3.28 eV; (+1/0) not settled.", "These further numbers aren't settled. By HSE06's own states, at +2 and +1, (+2/+1) lies 0.40 eV below the conduction-band bottom."]}, "run_times": {"this_property": ["Our DFT code, r²SCAN single point (17 atoms, 40 k-points): 17 s on 4 vCPUs (AMD EPYC).", "Our DFT code, HSE06 single point with band energies (17 atoms, 49 k-points, bands at 4 k-points): 2.2 min on 16 vCPUs (AMD EPYC).", "Our DFT code, r²SCAN single point with band energies (17 atoms, 81 k-points, bands at 4 k-points): 24 s on 4 vCPUs (AMD EPYC).", "Our DFT code, r²SCAN DFPT Γ-point phonons, permittivity and Born charges with their ground state (17 atoms, 60 k-points, further k-points of its own for the field's response): 45 s on 16 vCPUs (AMD EPYC).", "pydefect, finite-size charge corrections, 16 runs: 2 to 8 s each on 4 vCPUs, summing to 55 s.", "Its runs, timed or not, include those on the perfect crystal, and the semilocal search for the defect's structures."]}}